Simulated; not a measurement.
{"formula": "KAcPdO3", "space_group": "C2/m", "property": "electric field gradients and quadrupole couplings", "method": {"name": "r²SCAN", "program": "dft", "known_error": "In our tests on 74 crystals, 83 quadrupole couplings of various elements lay typically 10% from the measured ones, and within 25% four times in five, though small ones can be far off."}, "notes": ["The gradients are for atoms at rest. Vzz is the tensor's principal value of largest size. A coupling is the size of eQVzz/h, for the isotope's tabulated quadrupole moment Q (Stone, IAEA, INDC(NDS)-0833, 2021). A site's number counts its element's sites in the structure's order.", "We haven't compared a gradient at Ac with measurement, so the known error doesn't cover it.", "The values leave out spin–orbit coupling."], "caution": "Some of these results are doubtful; see the notes after them.", "values": {"sites": {"K": {"Vzz_1e21_V_per_m2": -0.98, "asymmetry": 0.89, "Vzz_axis": "along c", "isotope": "39K", "quadrupole_coupling_size_MHz": 1.44, "highest_NQR_line_MHz": 0.807}, "Pd": {"Vzz_1e21_V_per_m2": null}, "Ac": {"Vzz_1e21_V_per_m2": 11.4, "asymmetry": 0.67}, "O1": {"Vzz_1e21_V_per_m2": 14.6, "asymmetry": 0.32, "isotope": "17O", "quadrupole_coupling_size_MHz": 9.02, "highest_NQR_line_MHz": 2.65}, "O2": {"Vzz_1e21_V_per_m2": 8.03, "asymmetry": 0.09, "isotope": "17O", "quadrupole_coupling_size_MHz": 4.97, "highest_NQR_line_MHz": 1.49}, "O3": {"Vzz_1e21_V_per_m2": 10.9, "asymmetry": 0.18, "isotope": "17O", "quadrupole_coupling_size_MHz": 6.76, "highest_NQR_line_MHz": 2.01}}}, "structure": {"cell": {"a": 13.8, "b": 4.041, "c": 7.56, "beta": 106.54}, "sites": [["K", "4i", 0.1392, 0, 0.0664], ["Pd", "4i", 0.494, 0, 0.7332], ["Ac", "4i", 0.1507, 0, 0.5898], ["O", "4i", 0.0065, 0, 0.2976], ["O", "4i", 0.3375, 0, 0.6395], ["O", "4i", 0.3511, 0, 0.2023]], "relaxed_in": "r²SCAN", "starting_structure": "a calculated one from the Alexandria database"}, "ground_state": {"method": "r²SCAN", "program": "dft", "energy_above_hull_meV_per_atom": 0, "magnetic_order": "none"}, "notes_on_the_results": {"notes": ["In 10²¹ V/m², Vzz comes out as −8.44 (asymmetry 0.63) at Pd. That isn't given as a value, since it's what is left of large parts that cancel, on which our codes have disagreed.", "Where the asymmetry is near 1, Vzz's sign and axis say little.", "The remaining notes are on the crystal's structure and ground state.", "In our tests on compounds of Rh, Ir, Pd, Pt or Au with oxygen or a halogen, so narrow a gap in r²SCAN was typically 45 to 65% narrower than HSE06's, which may itself be too wide."]}, "run_times": {"this_property": ["r²SCAN single point with electric field gradients (12 atoms, 200 k-points): 42 s on 4 vCPUs (Intel Xeon)."]}}